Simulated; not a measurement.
{"material": "amorphous TiO₂", "defect": "Ag in place of Ti", "method": "These results are calculated by density functional theory, in the hybrid HSE06 unless a key names another functional. The film is modelled by 6 periodic cells, with no surface, which were chosen from 8 for a low energy and a wide gap. First the learned potential PET-MAD-S 1.6 quenched them from the melt at about 50 K/ps, with springs to keep hot anions from pairing. r²SCAN then aged each by keeping whichever of over 100 local disturbances lowered it, and r²SCAN+rVV10 relaxed it to zero stress. Plain r²SCAN then relaxed its atoms once more. Each site is a random Ti atom of a cell. The film only relaxes about the defect, and isn't melted or annealed with it, so an impurity that was there during growth may be bonded otherwise. Our plane-wave PAW DFT code relaxed each charge at fixed volume and spin, first in r²SCAN (500 eV) from distorted starts and from the neighbouring charges' structures, and then in HSE06 (450 eV) from the best of those, at Γ. Spin–orbit coupling and zero-point motion are left out. Charged cells have Kumagai and Oba's correction, and vertical levels that of Gake et al., both in our own code, with the film's dielectric constants from perturbation theory in r²SCAN, at Γ in one to three of its cells.", "known_error": "In our tests, mostly on vacancies, H and main-group guests in oxides and nitrides, a site's thermodynamic level in HSE06 moved by 0.05 eV in VASP at the same structures (root mean square), by 0.2 in a cell four times as large, and by 0.2 with 60% more starts, which moved a mean of six sites by 0.1. Most hardly moved, and a few by 1 eV or more. Those starts moved HSE06's vertical levels by 0.4 eV, and formation energies in both HSE06 and r²SCAN by 0.2, apart from two sites in Si₃N₄. Where we compared them, HSE06's gaps of such cells lay from about 1.5 eV under measured ones (SiO₂ and AlN) to about 1 over (Nb₂O₅), so whether a level near an edge is in a real film's gap isn't settled.", "check_against_measurements": "In HSE06, eleven vertical levels in amorphous oxides were 0.9 eV from measured absorption, photoemission and detrapping energies (root mean square), which misses our bar of 0.6, though an absorption also has the attraction that these leave out. The error in a change was 1.2 eV, against 2.1 for predicting none. HSE06's thermodynamic levels in two silicate glasses failed against redox potentials in melts: under 80% of pairs were in order, and changes were worse than predicting none. A melt compensates each charge and these cells don't, and the errors follow the defect's charge, by about 1 eV for each unit.", "definitions": "A level is the Fermi level at which two relaxed charges are equal in energy, whatever barrier lies between them. A vertical level keeps the atoms of its first charge, and has no attraction between electron and hole. Each method's edges are its own highest filled and lowest empty levels of the same cell with nothing added. They can be tail states, and they and the film's own traps can lie on the miscoordinated atoms that a fast quench leaves. U is the level at which a charge gains an electron less that at which it loses one. It is given only at sites where every carrier is on or beside the defect, and the spin on the Ag changes in both steps with no bond between anions made or broken, so its mean needn't be the difference of the mean levels. A carrier counts as spread if under about half of it lies in a sphere of 15 atoms' volume. So small a cell can't hold a shallow, hydrogen-like state. A state with no unpaired electron is spin-restricted. Each method has its own state of each charge, which is the lowest that it found, except that one with a spread carrier has to be 0.7 eV lower to count, and one with a carrier trapped elsewhere 0.5 eV. Charges that weren't tried can be lower, as the film itself can trap further carriers. A bond is any contact within 0.45 Å of the covalent radii's sum that no third atom bridges at over 80°. Formation energies have the Fermi level at the method's own valence edge, and exchange atoms with fcc Ag and ω-Ti. They leave out what the glass itself gained, where undoing the defect shows a gain. If the Ag held all the change, its formal valence would be the charge plus 4. An atom's spin or share is that in its Voronoi cell.", "charges_tried": ["0", "−1", "−2", "−3"], "site": "4 of 6", "place_angstrom": [1.63, 6.22, 1.99], "bonds_of_the_Ti_that_was_there_in_r2scan": "O at 1.88, O at 1.93, O at 1.94, O at 1.95, O at 1.97, O at 2.05 Å", "the_host_cells_atoms_by_number_of_bonds_in_r2scan": {"O": {"2": 16, "3": 46, "4": 10}, "Ti": {"4": 2, "5": 7, "6": 22, "7": 5}}, "structure_before_relaxing_made_from_the_r2scan_host": {"lattice_angstrom": [[10.589, 0.21, 0.247], [0.209, 10.843, 0.093], [0.248, 0.098, 10.787]], "positions_angstrom": {"O1": [4.36, 4.48, 0.69], "O2": [4.4, 3.55, 3.91], "O3": [6.6, 5.68, 9.8], "O4": [8.26, 1.69, 6.59], "O5": [0.23, 1.23, 9.55], "O6": [7.53, 3.65, 0.26], "O7": [5.27, 7.75, 9.95], "O8": [6.3, 8.4, 4.4], "O9": [2.71, 1.0, 9.96], "O10": [9.65, 1.86, 1.42], "O11": [5.15, 6.38, 3.42], "O12": [9.17, 4.1, 5.79], "O13": [9.73, 1.47, 4.36], "O14": [2.16, 7.64, 7.29], "O15": [6.7, 1.44, 4.33], "O16": [5.92, 8.26, 1.43], "O17": [1.65, 4.91, 0.65], "O18": [1.21, 3.0, 5.16], "O19": [9.97, 8.36, 7.82], "O20": [5.02, 11.01, 8.32], "O21": [1.53, 2.36, 2.55], "O22": [9.52, 4.67, 0.93], "O23": [6.15, 6.33, 6.13], "O24": [5.36, 10.74, 5.59], "O25": [3.48, 8.51, 4.7], "O26": [8.58, 3.46, 3.26], "O27": [1.55, 10.95, 1.4], "O28": [8.72, 2.81, 9.04], "O29": [8.7, 8.13, 2.75], "O30": [2.65, 4.91, 3.05], "O31": [4.94, 8.17, 7.07], "O32": [1.84, 6.01, 9.26], "O33": [10.25, 10.26, 3.14], "O34": [4.23, 5.68, 8.46], "O35": [10.91, 2.48, 7.53], "O36": [5.1, 2.55, 6.89], "O37": [10.17, 9.68, 0.49], "O38": [9.34, 7.13, 9.93], "O39": [0.26, 6.91, 0.8], "O40": [6.67, 3.71, 5.25], "O41": [6.74, 1.2, 0.63], "O42": [2.88, 9.31, 10.65], "O43": [2.73, 1.71, 7.47], "O44": [11.11, 8.79, 5.41], "O45": [5.82, 2.89, 9.52], "O46": [7.45, 5.16, 7.65], "O47": [3.3, 1.69, 4.91], "O48": [8.9, 10.67, 8.82], "O49": [8.42, 9.99, 5.31], "O50": [7.3, 6.3, 1.31], "O51": [4.2, 1.84, 1.37], "O52": [4.95, 10.31, 0.23], "O53": [2.67, 10.22, 6.71], "O54": [0.58, 3.67, 9.79], "O55": [10.02, 5.3, 8.28], "O56": [1.89, 4.13, 7.5], "O57": [6.98, 10.3, 2.7], "O58": [10.8, 6.26, 3.55], "O59": [3.26, 3.32, 9.47], "O60": [7.68, 5.84, 3.73], "O61": [0.97, 5.72, 5.89], "O62": [1.43, 8.18, 2.59], "O63": [10.82, 11.07, 6.74], "O64": [1.62, 10.93, 4.31], "O65": [6.15, 3.85, 2.23], "O66": [8.93, 6.74, 6.02], "O67": [0.88, 9.55, 8.85], "O68": [3.35, 6.85, 1.35], "O69": [7.35, 7.69, 8.48], "O70": [3.64, 5.91, 5.79], "O71": [7.95, 9.17, 10.67], "O72": [3.68, 9.83, 2.31], "Ti73": [6.67, 10.25, 0.93], "Ti74": [4.72, 7.19, 5.14], "Ti75": [4.5, 4.93, 2.55], "Ti76": [3.33, 4.97, 10.17], "Ti77": [9.33, 1.34, 7.91], "Ti78": [10.54, 7.0, 5.12], "Ti79": [0.19, 1.1, 2.45], "Ti80": [3.29, 0.39, 0.86], "Ti81": [7.06, 7.41, 10.6], "Ti82": [7.59, 5.26, 5.56], "Ti83": [10.26, 8.7, 2.05], "Ti84": [9.67, 3.01, 10.75], "Ti85": [5.87, 6.61, 8.03], "Ti86": [2.47, 3.14, 3.86], "Ti87": [4.48, 9.92, 6.96], "Ti88": [1.69, 1.22, 5.97], "Ti89": [2.62, 5.83, 7.33], "Ti90": [8.24, 2.57, 4.84], "Ti91": [4.11, 8.37, 0.59], "Ti92": [1.15, 9.03, 7.07], "Ti93": [7.24, 4.03, 9.18], "Ti94": [2.43, 9.41, 3.56], "Ti95": [5.74, 2.72, 0.76], "Ti96": [8.95, 6.79, 8.0], "Ti97": [1.48, 10.5, 10.35], "Ti98": [6.82, 10.24, 4.49], "Ti99": [10.8, 4.31, 6.84], "Ti100": [9.6, 9.2, 9.55], "Ti101": [10.9, 5.87, 10.48], "Ti102": [1.59, 2.42, 8.87], "Ti103": [5.2, 2.29, 5.07], "Ti104": [4.44, 1.93, 8.4], "Ti105": [7.01, 7.44, 2.92], "Ti106": [10.11, 10.49, 5.02], "Ti107": [7.96, 4.62, 2.05], "Ag108": [1.63, 6.22, 1.99]}}, "gap_in_hse06_ev": 4.23, "gap_in_r2scan_ev": 2.96, "levels": [{"charges": "0/−1", "above_valence_edge_in_hse06_ev": 1.62, "below_conduction_edge_in_hse06_ev": 2.62, "above_valence_edge_in_r2scan_ev": 0.6}, {"charges": "−1/−2", "above_valence_edge_in_hse06_ev": 1.96, "below_conduction_edge_in_hse06_ev": 2.27, "above_valence_edge_in_r2scan_ev": 1.41}, {"charges": "−2/−3", "above_valence_edge_in_hse06_ev": 1.94, "below_conduction_edge_in_hse06_ev": 2.29, "above_valence_edge_in_r2scan_ev": 1.28}, {"charges": "−1/−3", "above_valence_edge_in_hse06_ev": 1.95, "below_conduction_edge_in_hse06_ev": 2.28, "above_valence_edge_in_r2scan_ev": 1.34}], "vertical_levels": [{"from_charge": "0", "to_charge": "−1", "above_valence_edge_in_hse06_ev": 3.1, "below_conduction_edge_in_hse06_ev": 1.13}, {"from_charge": "−1", "to_charge": "−2", "above_valence_edge_in_hse06_ev": 3.05, "below_conduction_edge_in_hse06_ev": 1.19}, {"from_charge": "−2", "to_charge": "−1", "above_valence_edge_in_hse06_ev": 0.6, "below_conduction_edge_in_hse06_ev": 3.64}, {"from_charge": "−2", "to_charge": "−3", "above_valence_edge_in_hse06_ev": 3.16, "below_conduction_edge_in_hse06_ev": 1.08}, {"from_charge": "−3", "to_charge": "−2", "above_valence_edge_in_hse06_ev": 0.52, "below_conduction_edge_in_hse06_ev": 3.71}], "u_by_charge_in_hse06_ev": {"−2": -0.02}, "states_in_hse06": [{"charge": "0", "unpaired_electrons": 1, "carriers": "on or beside the defect", "lowest_of_the_charges_tried_at_fermi_levels": "below 1.62 eV", "formation_energy_in_r2scan_ev": 10.82, "bonds_of_the_added_Ag": "O at 2.13, O at 2.13, O at 2.13, O at 2.16, O at 2.54 Å", "new_bonds_between_anions": ["O17–O32 at 1.43 Å"], "atoms_with_most_spin": [{"atom": "Ag108", "spin": 0.45}, {"atom": "O17", "spin": 0.21, "from_the_added_atom_angstrom": 2.1, "bonds": "O at 1.43, Ti at 2.01, Ag at 2.13, Ti at 2.30 Å"}, {"atom": "O39", "spin": 0.12, "from_the_added_atom_angstrom": 2.2, "bonds": "Ti at 1.83, Ti at 1.97, Ag at 2.16 Å"}], "other_minima": [{"uncorrected_energy_over_this_in_hse06_ev": 0.3, "unpaired_electrons": 1, "carriers": "some trapped elsewhere in the film"}, {"uncorrected_energy_over_this_in_hse06_ev": 0.82, "unpaired_electrons": 1, "carriers": "some trapped elsewhere in the film"}, {"uncorrected_energy_over_this_in_hse06_ev": 1.11, "unpaired_electrons": 1}, {"uncorrected_energy_over_this_in_hse06_ev": 1.16, "unpaired_electrons": 3, "carriers": "some trapped elsewhere in the film"}, {"uncorrected_energy_over_this_in_hse06_ev": 1.7, "unpaired_electrons": 3}, {"uncorrected_energy_over_this_in_hse06_ev": 1.85, "unpaired_electrons": 3, "carriers": "some trapped elsewhere in the film"}], "unpaired_electrons_tried_in_either_method": [1, 3], "starts": {"HSE06": 7, "r²SCAN": 27}, "largest_force_ev_per_angstrom": 0.018, "relaxed_positions_of_atoms_that_moved_over_0.15_angstrom": {"O1": [4.41, 4.19, 0.78], "O2": [4.46, 3.48, 4.02], "O3": [6.27, 5.68, 9.83], "O5": [0.48, 1.6, 9.55], "O7": [5.39, 7.97, 9.74], "O9": [3.01, 0.96, 10.15], "O11": [5.02, 6.37, 3.32], "O14": [1.91, 7.52, 7.46], "O16": [5.96, 8.15, 1.32], "O17": [1.77, 4.93, 0.29], "O19": [9.89, 8.46, 8.15], "O22": [9.58, 4.59, 1.13], "O29": [8.11, 9.07, 2.18], "O30": [2.74, 4.7, 2.95], "O32": [1.91, 5.89, 9.94], "O35": [10.87, 2.73, 7.36], "O36": [5.0, 2.5, 7.0], "O38": [9.0, 6.52, 9.89], "O39": [-0.04, 7.04, 0.8], "O41": [6.86, 1.07, 0.72], "O42": [2.88, 9.28, 10.49], "O43": [2.58, 1.69, 7.56], "O44": [10.89, 8.88, 5.69], "O48": [8.95, 11.07, 8.98], "O49": [8.4, 10.07, 5.12], "O50": [7.46, 6.32, 1.34], "O51": [4.34, 1.72, 1.57], "O54": [0.27, 4.01, 9.56], "O55": [10.21, 5.57, 7.71], "O56": [1.88, 4.4, 7.25], "O57": [6.1, 10.49, 2.81], "O58": [9.22, 7.46, 3.37], "O59": [3.21, 3.41, 9.31], "O60": [7.52, 5.73, 3.76], "O61": [0.61, 5.64, 4.9], "O62": [1.07, 7.95, 3.08], "O65": [6.2, 3.71, 2.29], "O66": [8.79, 6.9, 5.98], "O67": [0.88, 9.85, 8.83], "O68": [3.66, 6.63, 0.68], "O70": [3.53, 6.02, 5.62], "O71": [7.96, 9.09, 10.5], "O72": [3.47, 9.5, 2.19], "Ti73": [6.72, 10.13, 1.14], "Ti74": [4.76, 7.23, 4.95], "Ti75": [4.54, 4.76, 2.62], "Ti76": [3.85, 5.33, 10.32], "Ti77": [9.4, 1.59, 7.84], "Ti78": [10.24, 7.32, 4.87], "Ti80": [3.38, 0.33, 1.0], "Ti83": [9.98, 8.81, 2.11], "Ti86": [2.56, 3.0, 3.79], "Ti89": [2.8, 5.95, 7.21], "Ti91": [4.15, 8.42, 0.37], "Ti94": [2.34, 9.29, 3.57], "Ti95": [5.82, 2.55, 0.82], "Ti97": [1.65, 10.68, 10.33], "Ti99": [10.78, 4.49, 6.37], "Ti100": [9.57, 9.6, 9.64], "Ti101": [10.49, 5.92, 10.74], "Ti102": [1.56, 2.97, 8.64], "Ti103": [5.19, 2.22, 5.21], "Ti104": [4.3, 1.91, 8.54], "Ti105": [7.23, 7.47, 2.84]}}, {"charge": "−1", "unpaired_electrons": 0, "carriers": "on or beside the defect", "lowest_of_the_charges_tried_at_fermi_levels": "above 1.62 eV and below 1.95 eV", "formation_energy_in_r2scan_ev": 11.43, "correction_included_in_hse06_ev": -0.06, "bonds_of_the_added_Ag": "O at 1.90, O at 1.97, O at 1.98, O at 1.99 Å", "other_minima": [{"uncorrected_energy_over_this_in_hse06_ev": 0.09, "unpaired_electrons": 0}, {"uncorrected_energy_over_this_in_hse06_ev": 0.17, "unpaired_electrons": 0}, {"uncorrected_energy_over_this_in_hse06_ev": 0.96, "unpaired_electrons": 2}], "unpaired_electrons_tried_in_either_method": [0, 2], "starts": {"HSE06": 5, "r²SCAN": 31}, "largest_force_ev_per_angstrom": 0.015, "relaxed_positions_of_atoms_that_moved_over_0.15_angstrom": {"O1": [4.18, 4.59, 0.82], "O2": [4.61, 3.2, 3.93], "O5": [0.44, 1.36, 9.38], "O6": [7.98, 3.68, 0.35], "O7": [5.42, 8.02, 9.76], "O8": [6.29, 8.27, 4.31], "O9": [2.88, 1.15, 10.36], "O10": [10.16, 2.02, 1.49], "O11": [4.9, 6.19, 3.41], "O16": [5.9, 8.13, 1.35], "O18": [1.29, 2.79, 4.87], "O19": [9.98, 8.26, 8.22], "O20": [4.93, 11.14, 8.48], "O21": [2.2, 1.74, 2.44], "O22": [9.84, 5.22, 1.68], "O23": [5.96, 6.22, 6.29], "O24": [5.49, 10.78, 5.77], "O25": [3.37, 8.33, 4.54], "O27": [1.62, 10.62, 1.46], "O29": [8.1, 9.02, 2.22], "O30": [2.74, 4.47, 3.15], "O31": [4.9, 8.36, 7.09], "O32": [1.67, 6.01, 9.3], "O34": [4.11, 5.97, 8.6], "O35": [10.87, 2.62, 7.27], "O36": [5.05, 2.61, 7.08], "O37": [10.19, 10.06, 0.51], "O38": [9.25, 5.88, 9.57], "O39": [-0.39, 7.39, 0.22], "O40": [6.67, 3.59, 5.38], "O41": [7.18, 1.0, 0.72], "O42": [3.0, 9.48, 10.33], "O43": [2.6, 1.66, 7.64], "O44": [10.84, 8.7, 5.6], "O45": [6.04, 2.95, 9.67], "O46": [7.82, 4.98, 7.65], "O47": [3.4, 1.52, 5.18], "O48": [9.02, 10.79, 8.87], "O49": [8.38, 9.98, 5.14], "O50": [7.51, 6.38, 1.33], "O51": [4.6, 1.89, 1.34], "O52": [5.1, 10.38, 0.35], "O54": [0.31, 3.77, 9.79], "O55": [10.57, 6.04, 6.86], "O56": [1.77, 4.27, 7.22], "O57": [6.14, 10.52, 2.83], "O58": [9.32, 7.49, 3.44], "O59": [3.2, 3.48, 9.26], "O60": [7.55, 5.71, 3.79], "O61": [0.43, 5.3, 4.3], "O62": [1.14, 8.03, 2.57], "O64": [1.62, 10.67, 4.22], "O65": [6.27, 3.87, 2.07], "O66": [8.52, 6.89, 5.96], "O68": [3.26, 6.97, 0.55], "O69": [7.41, 7.52, 8.4], "O70": [3.45, 5.97, 5.87], "O71": [7.99, 9.01, 10.52], "O72": [3.64, 9.54, 2.12], "Ti73": [6.76, 10.12, 1.16], "Ti74": [4.58, 7.06, 5.0], "Ti75": [4.61, 4.63, 2.57], "Ti76": [3.33, 5.55, 10.46], "Ti78": [10.08, 7.08, 5.06], "Ti79": [0.4, 0.88, 2.51], "Ti80": [3.38, 0.52, 1.07], "Ti82": [7.4, 5.23, 5.69], "Ti83": [10.09, 8.68, 2.04], "Ti84": [9.83, 2.7, 10.63], "Ti85": [5.69, 7.02, 8.09], "Ti86": [2.78, 2.69, 3.83], "Ti87": [4.44, 10.12, 7.12], "Ti88": [1.7, 1.15, 6.12], "Ti89": [2.59, 5.95, 7.51], "Ti91": [4.11, 8.59, 0.42], "Ti92": [1.04, 9.03, 7.16], "Ti93": [7.52, 4.28, 9.31], "Ti94": [2.33, 9.18, 3.34], "Ti95": [6.16, 2.49, 0.73], "Ti96": [9.05, 6.69, 7.91], "Ti97": [1.59, 10.66, 10.37], "Ti98": [6.67, 10.13, 4.47], "Ti99": [10.87, 4.32, 6.13], "Ti100": [9.67, 9.43, 9.75], "Ti101": [10.82, 5.99, 10.69], "Ti102": [1.59, 2.95, 8.59], "Ti103": [5.33, 2.13, 5.28], "Ti104": [4.45, 2.13, 8.64], "Ti105": [7.27, 7.49, 2.86], "Ti107": [8.07, 4.65, 2.2], "Ag108": [0.97, 4.93, 2.43]}}, {"charge": "−2", "unpaired_electrons": 1, "carriers": "on or beside the defect", "formation_energy_in_r2scan_ev": 12.84, "correction_included_in_hse06_ev": -0.05, "bonds_of_the_added_Ag": "O at 2.01, O at 2.07, O at 2.10, O at 2.34 Å", "atoms_with_most_spin": [{"atom": "Ag108", "spin": 0.5}, {"atom": "O17", "spin": 0.14, "from_the_added_atom_angstrom": 2.0, "bonds": "Ti at 1.83, Ti at 1.96, Ag at 2.01 Å"}, {"atom": "O30", "spin": 0.12, "from_the_added_atom_angstrom": 2.1, "bonds": "Ti at 1.86, Ti at 1.88, Ag at 2.10 Å"}], "unpaired_electrons_tried_in_either_method": [1], "starts": {"HSE06": 1, "r²SCAN": 19}, "largest_force_ev_per_angstrom": 0.03, "relaxed_positions_of_atoms_that_moved_over_0.15_angstrom": {"O1": [4.24, 4.44, 0.81], "O2": [4.58, 3.26, 3.94], "O5": [0.53, 1.59, 9.56], "O7": [5.45, 7.96, 9.76], "O8": [6.37, 8.3, 4.3], "O9": [3.07, 1.08, 10.12], "O10": [9.82, 1.89, 1.38], "O11": [4.93, 6.25, 3.43], "O16": [5.97, 8.11, 1.32], "O17": [1.56, 4.79, 0.55], "O18": [1.36, 2.91, 5.01], "O19": [9.94, 8.44, 8.15], "O20": [4.88, 11.04, 8.34], "O21": [1.67, 2.22, 2.48], "O22": [9.69, 4.62, 1.21], "O23": [5.96, 6.2, 6.29], "O24": [5.48, 10.76, 5.69], "O27": [1.71, 10.9, 1.4], "O29": [8.16, 9.02, 2.2], "O30": [2.78, 4.57, 3.16], "O32": [1.71, 6.13, 9.28], "O34": [4.13, 5.91, 8.57], "O35": [10.83, 2.68, 7.3], "O36": [5.01, 2.53, 7.03], "O37": [10.33, 9.89, 0.49], "O38": [9.21, 6.33, 9.72], "O39": [-0.17, 7.13, 0.63], "O40": [6.66, 3.63, 5.38], "O41": [7.01, 1.04, 0.73], "O42": [2.99, 9.44, 10.44], "O43": [2.57, 1.72, 7.55], "O44": [10.87, 8.78, 5.6], "O46": [7.84, 5.02, 7.7], "O47": [3.38, 1.51, 5.04], "O48": [8.98, 10.96, 8.95], "O49": [8.41, 10.05, 5.14], "O50": [7.56, 6.35, 1.33], "O51": [4.44, 1.77, 1.47], "O52": [5.16, 10.28, 0.25], "O54": [0.21, 4.0, 9.44], "O55": [10.54, 6.11, 6.99], "O56": [1.8, 4.35, 7.2], "O57": [6.16, 10.48, 2.78], "O58": [9.35, 7.49, 3.48], "O59": [3.15, 3.49, 9.27], "O60": [7.55, 5.72, 3.76], "O61": [0.43, 5.38, 4.41], "O62": [1.23, 8.15, 2.71], "O64": [1.64, 10.8, 4.23], "O66": [8.51, 6.92, 5.96], "O67": [0.94, 9.88, 8.8], "O68": [3.35, 6.83, 0.55], "O69": [7.38, 7.58, 8.37], "O70": [3.41, 6.07, 5.84], "O71": [8.07, 9.0, 10.51], "O72": [3.66, 9.51, 2.09], "Ti73": [6.8, 10.07, 1.14], "Ti74": [4.61, 7.09, 5.06], "Ti75": [4.56, 4.68, 2.63], "Ti76": [3.34, 5.35, 10.45], "Ti77": [9.36, 1.53, 7.83], "Ti78": [10.09, 7.14, 5.12], "Ti80": [3.49, 0.35, 0.87], "Ti82": [7.44, 5.25, 5.65], "Ti85": [5.67, 6.96, 8.08], "Ti86": [2.7, 2.8, 3.8], "Ti89": [2.57, 6.0, 7.54], "Ti91": [4.12, 8.43, 0.44], "Ti92": [1.02, 9.1, 7.13], "Ti94": [2.42, 9.29, 3.42], "Ti95": [5.97, 2.48, 0.75], "Ti97": [1.63, 10.7, 10.34], "Ti99": [10.86, 4.43, 6.19], "Ti100": [9.67, 9.56, 9.67], "Ti101": [10.9, 5.96, 10.66], "Ti102": [1.53, 2.96, 8.58], "Ti103": [5.29, 2.14, 5.24], "Ti104": [4.3, 2.02, 8.58], "Ti105": [7.32, 7.49, 2.87], "Ag108": [0.85, 4.92, 2.43]}}, {"charge": "−3", "unpaired_electrons": 0, "carriers": "on or beside the defect", "lowest_of_the_charges_tried_at_fermi_levels": "above 1.95 eV", "formation_energy_in_r2scan_ev": 14.12, "correction_included_in_hse06_ev": 0.04, "bonds_of_the_added_Ag": "O at 2.28, O at 2.33, O at 2.35, O at 2.39 Å", "unpaired_electrons_tried_in_either_method": [0, 2], "starts": {"HSE06": 2, "r²SCAN": 18}, "largest_force_ev_per_angstrom": 0.018, "relaxed_positions_of_atoms_that_moved_over_0.15_angstrom": {"O1": [4.28, 4.29, 0.81], "O2": [4.55, 3.33, 4.0], "O5": [0.5, 1.58, 9.55], "O7": [5.47, 7.92, 9.79], "O9": [3.05, 1.01, 10.13], "O11": [4.91, 6.3, 3.39], "O14": [1.97, 7.63, 7.24], "O16": [5.99, 8.13, 1.34], "O18": [1.37, 2.89, 5.06], "O19": [9.95, 8.45, 8.15], "O22": [9.59, 4.58, 1.12], "O24": [5.48, 10.69, 5.72], "O29": [8.15, 9.07, 2.2], "O30": [2.75, 4.57, 3.12], "O34": [4.22, 5.81, 8.56], "O35": [10.85, 2.71, 7.35], "O36": [5.02, 2.51, 7.04], "O37": [10.3, 9.93, 0.49], "O38": [9.1, 6.45, 9.83], "O39": [-0.15, 7.18, 0.59], "O41": [6.88, 1.1, 0.75], "O42": [2.96, 9.36, 10.48], "O43": [2.59, 1.69, 7.56], "O44": [10.87, 8.87, 5.6], "O47": [3.39, 1.5, 5.02], "O48": [9.01, 11.01, 8.96], "O49": [8.42, 10.05, 5.14], "O50": [7.53, 6.34, 1.34], "O51": [4.33, 1.73, 1.56], "O52": [5.13, 10.25, 0.27], "O54": [0.26, 4.01, 9.5], "O55": [10.3, 5.63, 7.57], "O56": [1.91, 4.34, 7.22], "O57": [6.13, 10.5, 2.8], "O58": [9.31, 7.46, 3.35], "O59": [3.13, 3.44, 9.36], "O60": [7.52, 5.76, 3.76], "O61": [0.58, 5.59, 4.8], "O62": [1.15, 8.13, 2.8], "O66": [8.74, 6.88, 5.97], "O67": [0.96, 9.84, 8.81], "O68": [3.46, 6.74, 0.64], "O70": [3.5, 6.03, 5.85], "O71": [8.05, 9.09, 10.51], "O72": [3.62, 9.49, 2.13], "Ti73": [6.78, 10.14, 1.15], "Ti74": [4.62, 7.12, 5.04], "Ti75": [4.48, 4.72, 2.64], "Ti76": [3.29, 5.28, 10.51], "Ti77": [9.39, 1.57, 7.84], "Ti78": [10.14, 7.28, 4.94], "Ti80": [3.47, 0.29, 0.92], "Ti86": [2.65, 2.85, 3.79], "Ti89": [2.69, 5.95, 7.54], "Ti91": [4.16, 8.36, 0.43], "Ti94": [2.39, 9.29, 3.46], "Ti95": [5.81, 2.57, 0.81], "Ti97": [1.66, 10.67, 10.33], "Ti99": [10.84, 4.45, 6.34], "Ti100": [9.66, 9.57, 9.67], "Ti101": [10.99, 5.95, 10.72], "Ti102": [1.53, 2.93, 8.63], "Ti103": [5.26, 2.17, 5.24], "Ti104": [4.28, 1.94, 8.57], "Ti105": [7.27, 7.53, 2.83], "Ag108": [0.4, 4.72, 2.7]}}]}